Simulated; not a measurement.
{"material": "amorphous Si₅₀N₃₄H₁₆ at 2.310 g/cm³", "family": "covalent amorphous films", "design": {"base": "Si", "second": "H", "second_percent": 16, "third": "N", "third_percent": 34, "fourth": null, "fourth_percent": 0, "packing": 88}, "nominal_atomic_percent": {"H": 16.0, "N": 34.0, "Si": 50.0}, "method": "Learned potentials (NEPs) cooled 6 melts of about 112 atoms (starting temperature 3200 to 3800 K) at 7 to 34 K/ps, at the design's density. Of several coolings of each, the amorphous one of lowest energy was annealed by the learned potential PET-MAD. The amorphous ones were 6 from NEP89. r²SCAN+rVV10 then relaxed each glass's atoms at 0 K. Springs hindered gas molecules from forming while it was hot, and where there is Si they also hinder any O from bonding to C or H. The density is an input. So fast a quench leaves far more dangling bonds than a real film has, and the composition may really crystallise or unmix. VASP then calculated the cells in r²SCAN+rVV10 at one k-point, without spin. A cell counts as relaxed if no force is over 0.15 eV/Å. A learned potential proposes how the ions follow a strain or a field, and directions in which it slides are pinned. That can leave one cell's modulus a fifth too high. The moduli are Voigt's averages, an upper bound. Neighbours are counted within 0.4 Å of the sum of their covalent radii but not across four-membered rings, and their means are over the atoms other than hydrogen. The mean bond length averages each kind of bond's median, and leaves out bonds to hydrogen. The formation energy is from the elements' crystals and molecules, whose runs had their own cutoff and k-meshes, with no correction. The electrons' responses are plain r²SCAN's. The spectrum is of independent electrons on a finer mesh, with the empty bands raised by HSE06's shift. The index is at 633 nm, from ε∞ in a finite field, with that spectrum's dispersion. A defect's absorption can pull a cell's index below √ε∞.", "check_against_measurements": {"summary": "Against measurements on deposited films, at their measured densities, this method's mean error, and its root-mean-square error in a change, were: Young's modulus 15% high and 31% (9 cases, and 4 with no value); index 31% high and 76% (10 cases, and 7 with no value); dielectric constant κ 4% low and 23% (13 cases, and 1 with no value). Over amorphous materials of all sorts, they were 1% high and 2% for 50 bond lengths, and 1% high and 13% for 53 coordination numbers. The index did no better than predicting no change. No formation energy or thermal conductivity was compared.", "properties": {"Young's modulus": {"bar": "missed, with an error in a change of 31%, against a bar of 22% and 143% for predicting no change", "least_change_taken_as_resolved": "37%"}, "dielectric constant κ": {"bar": "missed, with an error in a change of 23%, against a bar of 15% and 40% for predicting no change", "least_change_taken_as_resolved": "27%"}, "mean bond length": {"bar": "missed, with an error in a change of 2.7% among films, against a bar of 2% and 22% for predicting no change", "least_change_taken_as_resolved": "4%"}, "mean coordination number": {"bar": "missed, with an error in a change of 13% (15% among films), against a bar of 10% and 69% for predicting no change", "least_change_taken_as_resolved": "17%"}}, "failed": {"refractive index": "an error in a change of 76%, against a bar of 3.5% and 18% for predicting no change"}}, "density_g_per_cm3": {"mean": 2.31, "standard_error": 0.0, "cells": 6}, "youngs_modulus_gpa": {"mean": 124.244, "standard_error": 1.841, "cells": 6}, "refractive_index": {"mean": 2.619, "standard_error": 0.029, "cells": 2}, "static_dielectric_constant": {"mean": 8.645, "standard_error": 0.208, "cells": 2}, "mean_coordination": {"mean": 3.571, "standard_error": 0.015, "cells": 6}, "mean_bond_length_angstrom": {"mean": 1.941, "standard_error": 0.004, "cells": 6}, "formation_energy_ev_per_atom": {"mean": -0.526, "standard_error": 0.005, "cells": 6}, "pressure_gpa": {"mean": -1.812, "standard_error": 0.195, "cells": 6}, "reuss_lower_bound_on_youngs_modulus_gpa": 119.459, "neighbours": {"H": {"N": {"number": 0.185, "median_distance_angstrom": 1.018}, "Si": {"number": 0.833, "median_distance_angstrom": 1.482}}, "N": {"H": {"number": 0.088, "median_distance_angstrom": 1.018}, "Si": {"number": 2.908, "median_distance_angstrom": 1.749}}, "Si": {"H": {"number": 0.268, "median_distance_angstrom": 1.482}, "N": {"number": 1.973, "median_distance_angstrom": 1.749}, "Si": {"number": 1.72, "median_distance_angstrom": 2.379}}}, "notes_on_the_results": {"remarks": ["Cell 3 gave no response to a field. Its ε∞ was very uneven or far too large, as a level in the gap can make it, and is left out.", "Cell 4 gave no response to a field. Its ε∞ was very uneven or far too large, as a level in the gap can make it, and is left out.", "HSE06's highest filled and lowest empty levels at Γ, which may be a defect's, lie 1.13, 2.09, 0.90, 0.83 eV apart in the cells. It puts the six levels on each side of the gap 0.52 eV further apart, on average, than r²SCAN does.", "The cells' own indices are 2.649, 2.590.", "These cells' mean spectrum absorbs at the index's wavelength (α is about 20,000 cm⁻¹), so that figure is the real part."]}, "run_times": ["melt and quenches on learned NEPs in LAMMPS, and an anneal on PET-MAD-S 1.6, 6 runs (112 atoms): 2,759 to 3,223 s each on 4 vCPUs (Intel Xeon).", "r²SCAN+rVV10 relaxation in VASP, 6 runs (112 atoms): 344 to 1,599 s each on 16 vCPUs (AMD EPYC, Intel Xeon).", "r²SCAN response to a field in VASP, 4 runs (112 atoms): 953 to 2,195 s each on 16 vCPUs (AMD EPYC, Intel Xeon).", "r²SCAN+rVV10 force constants in VASP, 4 runs (112 atoms): 512 to 578 s each on 16 vCPUs (AMD EPYC, Intel Xeon).", "r²SCAN+rVV10 elastic constants in VASP, 6 runs (112 atoms): 909 to 1,390 s each on 16 vCPUs (AMD EPYC, Intel Xeon).", "HSE06 levels in VASP, 4 runs (112 atoms): 105 to 166 s each on 16 vCPUs (AMD EPYC, Intel Xeon).", "r²SCAN optical spectrum in VASP, 4 runs (112 atoms): 416 to 792 s each on 16 vCPUs (AMD EPYC).", "r²SCAN response to a field in VASP (again, by damped steps, as the Born charges had missed their sum rule), 2 runs (112 atoms): 2,310 to 3,801 s each on 16 vCPUs (AMD EPYC, Intel Xeon)."]}